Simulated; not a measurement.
{"formula": "CaCuO2", "space_group": "P4/mmm", "property": "dielectric response", "method": {"name": "PBEsol+U (U = 7 eV on Cu) perturbation theory, at 0 K, in its magnetic order", "program": "dft", "known_error": "In our tests of PBEsol on magnetic insulators, nearly all with a U, the electronic permittivity was typically 17% above the measured one (17 crystals, whose mean errors ran from 5 to 40%), and the static one typically 15% off, mostly too high, and at worst by about 43% (19, many measured at room temperature)."}, "notes": ["The indices and the reflectance, at normal incidence, hold well below the gap and above the vibrations, and the polarisability is by Clausius and Mossotti's relation. A single permittivity is a mean over directions, and the single index and the reflectance follow from the mean electronic permittivity. The principal indices are listed lowest first, and the birefringence is their spread.", "Tensors have x along a and y in the plane of a and b, and a Born tensor is that of the atom at its site's listed position, with a row for each direction of the field.", "The listed frequencies are harmonic, at Γ and transverse, with each degenerate set given once. Stability away from Γ wasn't calculated.", "The remaining notes are on the crystal's structure and ground state.", "A non-collinear magnetic order, of which none was calculated, may be lower.", "r²SCAN can choose the wrong magnetic order, or give one to a crystal that really has none."], "caution": "Some of these results are doubtful; see the notes after them.", "values": {"static_permittivity": 18.1, "electronic_permittivity": 8.63, "ionic_permittivity": 9.43, "refractive_index": 2.94, "principal_refractive_indices": [2.042, 3.295, 3.295], "birefringence": 1.252, "reflectance_below_the_gap": 0.242, "electronic_polarisability_Å3_per_formula_unit": 7.94, "static_permittivity_tensor": [[19.2, 0, 0], [0, 19.2, 0], [0, 0, 15.7]], "electronic_permittivity_tensor": [[10.9, 0, 0], [0, 10.9, 0], [0, 0, 4.17]], "born_charges_e": [{"site": "Ca", "mean": 2.44, "tensor": [[2.29, 0, 0], [0, 2.29, 0], [0, 0, 2.73]]}, {"site": "Cu", "mean": 1.92, "tensor": [[2.68, 0, 0], [0, 2.68, 0], [0, 0, 0.38]]}, {"site": "O", "mean": -2.18, "tensor": [[-3.32, 0, 0], [0, -1.66, 0], [0, 0, -1.55]]}], "infrared_active_frequencies_cm-1": [158, 216, 225, 299, 601], "permittivity_that_each_adds": [0.83, 2.15, 3.02, 2.04, 1.38], "other_optical_frequencies_cm-1": [94], "highest_polar_longitudinal_frequency_cm-1": 662}, "measured": ["The measured highest infrared-active phonon that isn't an LO mode is 573 cm⁻¹, at 300 K, by infrared reflectivity, on a film (Dore et al., arXiv:cond-mat/9702235, 1997).", "A measured frequency includes anharmonicity, which a harmonic one leaves out, and a mode that the measurement doesn't see can lie higher.", "Measured on CaCuO2 (infinite-layer, P4/mmm): highest zone-centre phonon 573 cm⁻¹ (film, 300 K, infrared reflectivity)."], "structure": {"cell": {"a": 3.833, "c": 3.165}, "sites": [["Ca", "1a", 0, 0, 0], ["Cu", "1d", 0.5, 0.5, 0.5], ["O", "2e", 0, 0.5, 0.5]], "relaxed_in": "r²SCAN", "starting_structure": "a calculated one from the Materials Project"}, "ground_state": {"method": "r²SCAN", "program": "dft", "energy_above_hull_meV_per_atom": 8, "magnetic_order": "antiferromagnetic"}, "notes_on_the_results": {"notes": ["Perturbation theory here doesn't take r²SCAN with spin, so the crystal was relaxed again in PBEsol+U, with a U of 7 eV on Cu. These results are for that crystal, and the structure that is given is the one from which it began. The new cell is 0.4% smaller, and its gap on the k-mesh is 0.39 eV.", "Of the 9.43 that the ions add to the mean permittivity, 3.02 comes from the vibration at 225 cm⁻¹ (kinetic energy 76% O and 14% Ca), 2.15 from that at 216 cm⁻¹ (70% Ca and 23% Cu) and 2.04 from that at 299 cm⁻¹ (84% O and 16% Cu). The lowest vibration that adds 0.1 or more is at 158 cm⁻¹ (56% Ca and 43% Cu), and adds 0.83. The polar vibrations' mean frequency, weighted by what each adds and taken over inverse squares, is 239 cm⁻¹.", "The lowest optical vibration's kinetic energy is 100% O, and the highest one's 86% O and 14% Cu.", "With so narrow a gap the electronic permittivity can be far off.", "The structure's symmetry forbids piezoelectricity.", "A separate calculation in HSE06, on the structure that is given, gave a mean electronic permittivity of 4.92. HSE06 was usually the nearer to measurement in our tests on magnets, so this record's electronic permittivity and indices may be too high by more than its known error says. But with so narrow a gap HSE06's can be far off too.", "The remaining notes are on the crystal's structure and ground state.", "Learned potentials relaxed some other structures of this formula and put them higher, and DFT didn't calculate them, so one may still be lower.", "Without a U, the gap in r²SCAN of a compound with moments on an open d shell can be several times too narrow."]}, "run_times": {"this_property": ["PBEsol+U single point, 6 runs (8 atoms, spin-polarised): from 2 s (75 k-points, light settings) to 21 s (8×8×8 k-mesh) on 4 vCPUs, summing to 39 s.", "PBEsol+U search for the lowest filling of the orbitals, 2 runs (8 atoms, 3×3×3 k-mesh, spin-polarised, light settings): 2 s each on 4 vCPUs (AMD EPYC).", "PBEsol+U relaxation (8 atoms, 192 k-points, spin-polarised, 6 steps): 19 s on 4 vCPUs (AMD EPYC).", "PBEsol+U single point with band energies, 3 runs (8 atoms, 384 k-points, spin-polarised): from 8 s (bands at 26 k-points) to 11 s (bands at 147 k-points) on 4 vCPUs (AMD EPYC), summing to 28 s.", "PBEsol+U DFPT Γ-point phonons, permittivity and Born charges with their ground state (8 atoms, 256 k-points, 256-point k-mesh for the field's response in a reduced basis, spin-polarised): 4.4 min on 16 vCPUs (AMD EPYC).", "Together these used 77 vCPU-minutes."]}}